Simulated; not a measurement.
{"material": "amorphous SiO₂/largely crystalline HfO₂ with an oxide layer of 50% Be and 50% Y", "family": "dipole layers between amorphous silica and largely crystalline hafnia", "design": {"dopant": "Be", "codopant": "Y", "share": 50}, "added_cations_1e14_per_cm2": {"Be": 3.63, "Y": 3.63}, "method": "Learned potentials made this structure. NEP89 quenched the two films, and PET-MAD relaxed them, and then, with every mass set to 25 u, melted the middle of the stack at 5000 K, held it at 3200 K for 4.5 ps, cooled it to 1400 K in 9 ps and then to 100 K, and relaxed it. r²SCAN at 500 eV (PAW, Γ point, dipole correction) then relaxed it for up to 12 steps, towards 0.12 eV/Å. Atoms tagged 0 stayed where the potentials put them, and those tagged 2 moved as one body. The undoped stacks' and crystalline oxides' values were calculated beforehand in the DFT code, with the same PAW files. A threshold shift is the vacuum step of a blank, which is the same stack with a layer of HfO₂, less this stack's.", "check_against_measurements": "This method missed its check: for six elements, differences between mean shifts were 0.32 V off, where 0.25 was allowed and predicting no change gives 0.44. That supports a large change's direction, and not its size. The other quantities are unchecked. No measured shift was compared for Be. Measured with Y alone, in other stacks: −0.14 V for 0.1 nm of its oxide, and −0.22 V for 0.7 nm (Zheng et al., IEEE Transactions on Electron Devices, 2022).", "limits": "There is no silicon channel, gate metal or fixed charge, and the layer was put at the interface by hand. The potentials have no explicit long-range electrostatics. PET-MAD's energies favour large dipoles more than r²SCAN's do, so it probably exaggerates differences between layers. The slab's free faces can set its gap. The melt's height is fixed by an assumed volume for each oxide, which the added thickness mostly repeats.", "note": "This is one small glass. Its step scatters from glass to glass by 0.6 to 1.2 V, depending on the layer, so only the mean of many is a prediction. A state's shares are as the DFT code divides it among the atoms, and another division would give other shares.", "zero_of_the_shifts": "The blank only adds HfO₂ to HfO₂, which should shift nothing, yet its vacuum step lies 0.26 ± 0.05 V from that of the stack with no layer, for an unknown cause. So the zero of these shifts is unsure by about that much, and those from the blank were mostly more negative than the measured ones. This layer's mean shift is negative from the blank and positive from the stack with no layer, so the calculation doesn't show which way it moves a threshold.", "threshold_shift_of_all_cells_V": {"mean": -0.148, "standard_error": 0.07, "cells": 128, "mean_from_the_stack_with_no_layer": 0.117}, "r2SCAN": {"vacuum_step_hafnia_less_silica_eV": -2.003, "slab_gap_eV": 4.162, "highest_filled_state_shares": {"O": 0.94, "Si": 0.03, "Hf": 0.0, "Y": 0.02, "Be": 0.0}, "lowest_empty_state_shares": {"O": 0.39, "Si": 0.0, "Hf": 0.6, "Y": 0.0, "Be": 0.0}, "threshold_shift_V": 0.503, "largest_force_left_eV_per_angstrom": 0.107, "dopants": {"Be": {"effective_coordination_number": 3.09, "oxygen_bond_angstrom": 1.569, "share_of_its_oxygens_on_Si": 0.33, "share_of_its_oxygens_on_Hf": 0.67}, "Y": {"effective_coordination_number": 5.25, "oxygen_bond_angstrom": 2.245, "share_of_its_oxygens_on_Si": 0.65, "share_of_its_oxygens_on_Hf": 0.53}}, "Si_O_Si_bridges": 41, "oxygens_on_one_Si": 14, "O_O_bonds": 0}, "structure_from_the_learned_potentials": {"cell_angstrom": [10.5, 10.5, 29.0], "elements": "O Si O O O O Si O O O Si O O O Si O O Si O Si O Si O O O Si O Si Si O Si Si O O O O Si O O O O O Si O O O O O Si Si Si Si O O O O O O O O Si O O Si Si Si O O Si O Si O O Hf O Hf Hf Hf Hf O Hf O Hf Hf O O Hf O Hf O Hf O Hf O O Hf O O O Hf O Hf O O O O O O O O O O Hf O O O O O O O O O O O Hf Hf Hf O Hf O O Hf O O O O Hf O Hf O Hf O O O Y Be O O O O O O O Y Be Y Be Y O O Be O", "tags": "010100001001101001000101011101000010001111011110110101011011111010010011112211221221121212112222111112212221122121222111122212211112121112222121111111111111111111", "positions_angstrom": [[2.121, 7.28, 5.473], [6.525, 8.466, 10.192], [10.264, 1.556, 8.208], [4.753, 1.462, 13.601], [2.691, 8.242, 7.962], [8.355, 8.876, 7.027], [4.831, 10.38, 6.356], [0.05, 10.174, 6.247], [6.11, 3.544, 12.834], [6.27, 8.581, 8.595], [0.687, 0.964, 6.984], [2.578, 9.307, 11.506], [1.49, 2.712, 10.13], [10.127, 7.461, 5.844], [1.73, 7.907, 11.546], [0.096, 8.623, 8.26], [5.405, 4.219, 6.622], [6.228, 5.548, 10.211], [1.073, 3.748, 7.812], [0.381, 2.865, 8.967], [3.674, 9.359, 5.778], [8.503, 3.446, 10.725], [3.021, 3.514, 5.95], [9.44, 8.836, 14.535], [0.8, 4.905, 5.489], [6.053, 6.74, 15.351], [10.018, 2.247, 13.644], [5.193, 2.312, 12.312], [0.868, 6.426, 6.056], [7.184, 4.231, 10.189], [1.425, 3.586, 6.237], [3.498, 0.993, 8.579], [4.831, 1.484, 5.882], [4.603, 10.494, 7.949], [7.476, 9.673, 10.777], [6.742, 6.724, 6.865], [9.913, 8.779, 6.797], [4.023, 2.496, 8.181], [3.242, 0.849, 10.142], [0.862, 4.26, 13.279], [7.843, 0.395, 13.168], [8.927, 4.154, 12.117], [6.857, 8.356, 7.109], [5.263, 5.566, 11.503], [3.008, 7.159, 12.329], [9.642, 3.67, 9.607], [7.103, 6.943, 10.34], [1.055, 6.288, 7.675], [5.327, 4.98, 13.027], [9.765, 3.881, 13.461], [1.317, 7.613, 8.565], [0.459, 8.619, 13.965], [0.813, 2.128, 5.834], [0.395, 8.003, 12.437], [2.126, 0.716, 7.727], [4.362, 9.28, 13.495], [3.977, 2.919, 11.409], [6.137, 9.443, 6.113], [8.416, 1.812, 10.927], [1.395, 7.263, 10.126], [3.952, 8.585, 12.125], [1.996, 1.703, 12.482], [6.449, 8.316, 15.183], [5.452, 5.758, 7.236], [7.491, 0.624, 11.564], [3.242, 7.932, 6.444], [4.287, 6.706, 6.629], [5.119, 8.513, 11.026], [4.372, 2.923, 6.638], [5.309, 5.519, 8.842], [2.637, 2.065, 11.058], [9.109, 4.459, 14.784], [9.477, 4.451, 17.53], [7.921, 5.491, 18.15], [2.525, 3.349, 21.506], [4.275, 4.763, 21.992], [4.111, 5.815, 17.927], [7.817, 0.508, 18.095], [4.275, 10.01, 22.006], [6.029, 5.875, 21.712], [6.033, 8.507, 19.491], [9.524, 3.345, 21.51], [0.775, 4.76, 21.992], [2.488, 8.437, 19.336], [0.883, 4.609, 19.798], [2.524, 0.623, 21.71], [9.563, 8.302, 19.436], [4.274, 8.636, 23.477], [0.58, 0.667, 18.361], [7.771, 3.388, 23.465], [4.342, 0.46, 18.023], [4.103, 2.062, 19.246], [9.526, 2.094, 23.094], [2.524, 8.597, 21.522], [4.271, 3.391, 23.463], [0.776, 10.009, 22.006], [1.485, 7.778, 14.801], [7.617, 7.252, 19.284], [0.864, 1.931, 19.959], [0.814, 5.756, 18.08], [4.316, 9.775, 19.846], [7.777, 4.761, 21.995], [0.774, 6.195, 23.523], [7.768, 9.833, 19.87], [4.275, 0.952, 23.522], [6.022, 3.351, 21.508], [6.022, 8.598, 21.522], [0.768, 7.268, 19.63], [7.62, 4.395, 19.851], [0.776, 0.951, 23.524], [0.778, 3.389, 23.463], [9.486, 9.619, 17.868], [2.525, 7.342, 23.101], [5.94, 4.74, 17.92], [7.78, 6.195, 23.526], [9.525, 0.618, 21.714], [6.027, 0.623, 21.712], [0.68, 9.726, 19.877], [1.93, 2.368, 14.932], [6.09, 9.667, 17.854], [9.181, 1.667, 18.96], [9.526, 5.873, 21.708], [9.523, 8.594, 21.521], [4.275, 6.196, 23.521], [5.832, 3.36, 19.397], [7.774, 10.008, 22.008], [6.025, 2.099, 23.093], [2.422, 7.079, 17.811], [2.392, 3.218, 19.361], [6.327, 1.793, 18.194], [0.791, 10.229, 13.955], [2.526, 2.099, 23.091], [4.198, 4.561, 19.855], [2.524, 5.875, 21.707], [2.605, 4.547, 17.814], [2.45, 10.021, 18.058], [9.508, 0.574, 14.608], [7.775, 0.95, 23.527], [9.526, 7.341, 23.101], [0.775, 8.636, 23.477], [6.027, 7.344, 23.103], [4.452, 7.296, 19.263], [7.77, 8.635, 23.479], [0.803, 5.31, 16.069], [2.895, 0.527, 14.251], [1.302, 2.688, 13.539], [4.335, 0.436, 16.048], [10.495, 1.16, 16.326], [4.63, 6.457, 16.079], [6.002, 1.236, 11.401], [7.297, 6.354, 16.374], [6.224, 6.005, 13.931], [7.92, 0.206, 15.981], [2.177, 5.728, 14.402], [1.278, 2.112, 16.24], [8.413, 8.291, 16.287], [9.913, 4.682, 16.038], [6.011, 10.385, 14.655], [1.889, 2.07, 17.657], [3.929, 4.771, 13.742], [9.896, 2.416, 20.154], [9.548, 6.972, 17.787]]}, "structure_after_r2SCAN": {"cell_angstrom": [10.5, 10.5, 29.0], "elements": "O Si O O O O Si O O O Si O O O Si O O Si O Si O Si O O O Si O Si Si O Si Si O O O O Si O O O O O Si O O O O O Si Si Si Si O O O O O O O O Si O O Si Si Si O O Si O Si O O Hf O Hf Hf Hf Hf O Hf O Hf Hf O O Hf O Hf O Hf O Hf O O Hf O O O Hf O Hf O O O O O O O O O O Hf O O O O O O O O O O O Hf Hf Hf O Hf O O Hf O O O O Hf O Hf O Hf O O O Y Be O O O O O O O Y Be Y Be Y O O Be O", "tags": "010100001001101001000101011101000010001111011110110101011011111010010011112211221221121212112222111112212221122121222111122212211112121112222121111111111111111111", "positions_angstrom": [[2.121, 7.28, 5.473], [6.481, 8.373, 10.183], [10.264, 1.556, 8.208], [4.652, 1.25, 13.635], [2.691, 8.242, 7.962], [8.355, 8.876, 7.027], [4.831, 10.38, 6.356], [0.05, 10.174, 6.247], [5.999, 3.373, 12.882], [6.27, 8.581, 8.595], [0.687, 0.964, 6.984], [2.513, 9.203, 11.63], [1.473, 2.694, 10.139], [10.127, 7.461, 5.844], [1.688, 7.776, 11.561], [0.096, 8.623, 8.26], [5.405, 4.219, 6.622], [6.2, 5.455, 10.215], [1.073, 3.748, 7.812], [0.381, 2.865, 8.967], [3.674, 9.359, 5.778], [8.442, 3.319, 10.708], [3.021, 3.514, 5.95], [9.319, 8.548, 14.504], [0.8, 4.905, 5.489], [5.839, 6.466, 15.397], [9.892, 2.006, 13.671], [5.096, 2.132, 12.366], [0.868, 6.426, 6.056], [7.138, 4.126, 10.173], [1.425, 3.586, 6.237], [3.498, 0.993, 8.579], [4.831, 1.484, 5.882], [4.603, 10.494, 7.949], [7.43, 9.558, 10.8], [6.742, 6.724, 6.865], [9.913, 8.779, 6.797], [4.023, 2.496, 8.181], [3.185, 0.774, 10.128], [0.741, 4.014, 13.362], [7.717, 0.236, 13.182], [8.849, 3.972, 12.129], [6.857, 8.356, 7.109], [5.213, 5.413, 11.488], [2.982, 6.992, 12.258], [9.607, 3.598, 9.63], [7.06, 6.855, 10.356], [1.055, 6.288, 7.675], [5.188, 4.799, 12.998], [9.638, 3.642, 13.484], [1.317, 7.613, 8.565], [0.343, 8.384, 13.936], [0.813, 2.128, 5.834], [0.325, 7.771, 12.413], [2.126, 0.716, 7.727], [4.352, 9.036, 13.496], [3.893, 2.778, 11.48], [6.137, 9.443, 6.113], [8.315, 1.688, 10.917], [1.385, 7.224, 10.106], [3.918, 8.404, 12.107], [1.871, 1.526, 12.454], [6.271, 8.037, 15.292], [5.452, 5.758, 7.236], [7.399, 0.504, 11.575], [3.242, 7.932, 6.444], [4.287, 6.706, 6.629], [5.043, 8.406, 10.966], [4.372, 2.923, 6.638], [5.309, 5.519, 8.842], [2.555, 1.958, 11.068], [8.919, 4.206, 14.779], [9.274, 4.085, 17.512], [7.684, 5.096, 18.139], [2.284, 2.884, 21.492], [4.034, 4.298, 21.978], [3.888, 5.397, 17.936], [7.588, 0.109, 18.084], [4.034, 9.545, 21.991], [5.788, 5.41, 21.698], [5.8, 8.103, 19.469], [9.283, 2.88, 21.496], [0.534, 4.296, 21.978], [2.263, 8.009, 19.33], [0.642, 4.153, 19.793], [2.284, 0.158, 21.695], [9.324, 7.895, 19.422], [4.033, 8.171, 23.463], [0.377, 0.243, 18.339], [7.53, 2.923, 23.451], [4.082, 0.066, 18.004], [3.9, 1.635, 19.284], [9.285, 1.629, 23.08], [2.283, 8.132, 21.508], [4.03, 2.926, 23.449], [0.535, 9.544, 21.991], [1.406, 7.579, 14.77], [7.371, 6.826, 19.288], [0.638, 1.509, 19.917], [0.584, 5.351, 18.103], [4.068, 9.343, 19.837], [7.536, 4.296, 21.981], [0.534, 5.73, 23.509], [7.541, 9.399, 19.855], [4.035, 0.487, 23.508], [5.781, 2.886, 21.494], [5.782, 8.133, 21.508], [0.53, 6.84, 19.633], [7.395, 3.966, 19.831], [0.535, 0.486, 23.51], [0.537, 2.924, 23.449], [9.268, 9.221, 17.851], [2.284, 6.877, 23.087], [5.712, 4.334, 17.905], [7.54, 5.73, 23.512], [9.284, 0.153, 21.7], [5.786, 0.158, 21.698], [0.442, 9.298, 19.86], [1.8, 2.034, 14.947], [5.835, 9.308, 17.86], [8.942, 1.258, 18.953], [9.285, 5.408, 21.694], [9.282, 8.129, 21.507], [4.034, 5.731, 23.507], [5.612, 2.946, 19.375], [7.533, 9.543, 21.993], [5.784, 1.634, 23.079], [2.204, 6.66, 17.82], [2.183, 2.788, 19.342], [6.107, 1.411, 18.168], [0.629, 9.998, 13.905], [2.285, 1.634, 23.077], [3.961, 4.136, 19.835], [2.283, 5.41, 21.693], [2.368, 4.13, 17.796], [2.216, 9.571, 18.047], [9.354, 0.309, 14.592], [7.534, 0.485, 23.513], [9.286, 6.876, 23.087], [0.534, 8.171, 23.463], [5.786, 6.879, 23.089], [4.238, 6.869, 19.26], [7.529, 8.17, 23.465], [0.582, 5.067, 16.068], [2.775, 0.244, 14.136], [1.167, 2.436, 13.574], [4.11, 0.089, 16.031], [10.351, 0.804, 16.326], [4.411, 6.129, 16.1], [5.901, 1.087, 11.42], [7.074, 6.009, 16.398], [6.04, 5.82, 13.942], [7.775, -0.121, 15.985], [2.055, 5.494, 14.483], [1.165, 1.698, 16.244], [8.293, 7.909, 16.232], [9.717, 4.388, 16.035], [5.864, 10.134, 14.719], [1.792, 1.592, 17.653], [3.767, 4.591, 13.67], [9.677, 2.021, 20.114], [9.314, 6.582, 17.795]]}, "run_times": ["melt and quench of 2 cells with the learned potential PET-MAD, 64 runs (162 atoms): 2,547 to 5,842 s each on 4 vCPUs (AMD EPYC, Intel Xeon).", "r²SCAN relaxation, 128 runs (162 atoms): 96 to 943 s each on 16 vCPUs (AMD EPYC, Intel Xeon).", "HSE06 single point, 4 runs (162 atoms): 410 to 901 s each on 16 vCPUs (AMD EPYC, Intel Xeon)."]}